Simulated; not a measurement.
{"material": "amorphous Ta₈₈Ba₁₂ oxide", "family": "optical oxide films and glasses", "design": {"base": "Ta", "second": "Ba", "second_percent": 12, "third": null, "third_percent": 0, "fourth": null, "fourth_percent": 0}, "nominal_atomic_percent": {"Ba": 3.61, "O": 69.88, "Ta": 26.51}, "method": "One cell of this glass, which learned potentials quenched from the melt and DFT then relaxed. One cell's values scatter about the glass's. Springs kept the hot anions from pairing. So fast a quench leaves more disorder than a real glass has, and the composition may really crystallise or unmix. VASP then calculated the cells in r²SCAN+rVV10 at one k-point, without spin. A cell counts as relaxed if no force is over 0.15 eV/Å. A learned potential proposes how the ions follow a strain or a field, and directions in which it slides are pinned. That can leave one cell's modulus a fifth too high. The moduli are Voigt's averages, an upper bound. Neighbours are counted within 1.32 times the cation's usual distance to its three nearest anions, and their means are over the cations. The mean bond length averages each kind of bond's median. The formation energy is from the elements' crystals and molecules, whose runs had their own cutoff and k-meshes, with no correction. The electrons' responses are plain r²SCAN's. The spectrum is of independent electrons on a finer mesh, with the empty bands raised by HSE06's shift. Tauc's line is fitted where α is 30,000 to 200,000 per cm, and no gap is given where it ends well below the cells' lowest transitions. The index is at 633 nm, from ε∞ in a finite field, with that spectrum's dispersion.", "check_against_measurements": {"summary": "Against measurements on dense films and bulk glasses of oxides and oxynitrides, this method's mean error, and its root-mean-square error in a change, were: density 1% low and 5% (45 cases); Young's modulus 18% low and 21% (29 cases); index 1% high and 3% (34 cases); dielectric constant κ 3% low and 37% (76 cases); Tauc gap 13% low and 23% (31 cases, and 1 with no value). Over amorphous materials of all sorts, they were 1% high and 2% for 50 bond lengths, and 1% high and 13% for 53 coordination numbers. No formation energy or thermal conductivity was compared.", "properties": {"density": {"bar": "met", "least_change_taken_as_resolved": "12%"}, "Young's modulus": {"bar": "missed, with an error in a change of 21% (23% among films), against a bar of 11% and 64% for predicting no change", "least_change_taken_as_resolved": "26%"}, "refractive index": {"bar": "missed, with an error in a change of 4.1% among films, against a bar of 3.5% and 19% for predicting no change", "least_change_taken_as_resolved": "7%"}, "dielectric constant κ": {"bar": "missed, with an error in a change of 37% (45% among films), against a bar of 15% and 90% for predicting no change", "least_change_taken_as_resolved": "57%"}, "Tauc gap": {"bar": "missed, with an error in a change of 23%, against a bar of 9% and 39% for predicting no change", "least_change_taken_as_resolved": "26%"}, "mean bond length": {"bar": "missed, with an error in a change of 2.7% among films, against a bar of 2% and 22% for predicting no change", "least_change_taken_as_resolved": "4%"}, "mean coordination number": {"bar": "missed, with an error in a change of 13% (15% among films), against a bar of 10% and 69% for predicting no change", "least_change_taken_as_resolved": "17%"}}}, "atoms_in_the_cell": {"Ba": 3, "O": 68, "Ta": 26}, "density_g_per_cm3": 7.373, "youngs_modulus_gpa": 80.588, "mean_coordination": 5.931, "mean_bond_length_angstrom": 2.104, "formation_energy_ev_per_atom": -3.069, "bulk_modulus_gpa": 53.032, "shear_modulus_gpa": 32.32, "failures": [], "structure_from_the_learned_potential": {"cubic_cell_side_angstrom": 11.341, "positions_angstrom": {"Ba": [[11.218, 8.007, 5.338], [9.511, 5.305, 9.271], [5.792, 0.054, 1.535]], "O": [[6.629, 3.9, 6.86], [10.542, 1.159, 9.294], [0.881, 4.81, 9.149], [5.418, 1.986, 8.468], [0.668, 2.98, 6.684], [2.29, 5.143, 1.595], [11.098, 5.199, 0.961], [0.39, 6.391, 3.323], [7.849, 3.524, 9.984], [7.961, 9.635, 0.775], [10.727, 9.671, 10.397], [9.014, 7.193, 3.482], [4.606, 2.018, 11.216], [6.916, 1.03, 10.294], [4.931, 6.145, 6.178], [11.122, 0.935, 3.252], [7.075, 2.817, 4.592], [3.042, 7.153, 3.716], [5.776, 4.282, 0.259], [2.339, 0.957, 9.989], [3.7, 4.444, 4.03], [7.411, 6.592, 7.795], [7.097, 7.531, 1.47], [3.23, 4.218, 10.638], [11.328, 5.352, 6.302], [1.114, 3.288, 11.278], [0.452, 10.269, 1.292], [1.722, 7.98, 1.216], [7.411, 8.886, 6.326], [4.599, 2.239, 5.4], [4.619, 6.558, 0.921], [0.29, 6.896, 10.564], [10.06, 7.835, 1.36], [2.417, 8.608, 5.723], [9.917, 7.536, 7.418], [5.402, 4.391, 9.125], [9.281, 3.876, 6.699], [1.975, 10.273, 3.745], [9.629, 2.023, 5.095], [9.857, 4.494, 3.776], [4.748, 10.575, 4.197], [6.976, 9.327, 3.524], [7.708, 0.083, 4.937], [2.324, 6.259, 6.958], [1.078, 4.065, 4.248], [4.859, 8.544, 5.504], [3.549, 8.976, 8.098], [1.129, 10.399, 8.242], [9.594, 10.026, 3.401], [4.747, 11.027, 9.357], [6.484, 6.504, 10.631], [9.359, 10.162, 7.788], [2.684, 9.554, 10.661], [2.37, 1.222, 1.535], [2.85, 6.658, 10.6], [7.065, 9.675, 9.19], [5.753, 11.078, 6.852], [8.252, 1.059, 2.339], [8.444, 5.269, 1.389], [6.142, 4.97, 3.015], [3.937, 9.114, 2.158], [3.124, 3.621, 7.496], [5.249, 8.919, 11.106], [7.731, 1.289, 7.556], [3.083, 0.545, 7.399], [4.585, 6.619, 8.63], [8.579, 7.854, 9.809], [5.071, 2.276, 2.575]], "Ta": [[8.435, 8.423, 7.904], [2.728, 2.218, 11.242], [7.98, 2.602, 6.25], [2.219, 5.446, 3.399], [9.168, 0.566, 3.746], [2.933, 10.552, 9.016], [1.429, 4.599, 7.408], [1.361, 5.201, 11.173], [5.332, 3.378, 3.909], [8.411, 8.746, 2.528], [6.199, 2.882, 10.181], [7.074, 8.398, 10.91], [10.081, 5.823, 2.468], [3.525, 8.232, 0.533], [6.317, 10.113, 5.326], [0.113, 8.423, 0.286], [6.487, 0.097, 8.683], [3.5, 9.063, 4.111], [4.066, 2.045, 7.141], [4.542, 5.688, 10.426], [1.189, 0.055, 2.463], [3.676, 7.597, 6.839], [10.756, 10.815, 8.899], [10.837, 3.726, 5.314], [5.956, 5.51, 7.568], [6.627, 5.638, 1.363]]}}, "structure_relaxed_by_dft": {"cubic_cell_side_angstrom": 11.18, "positions_angstrom": {"Ba": [[11.038, 8.145, 5.187], [9.458, 5.09, 9.089], [5.597, 0.038, 1.526]], "O": [[6.297, 3.578, 6.617], [10.415, 1.315, 8.99], [1.016, 4.685, 9.024], [5.393, 1.921, 8.468], [0.704, 2.818, 6.569], [2.286, 5.026, 1.601], [10.942, 5.167, 0.94], [0.378, 6.357, 3.34], [7.865, 3.357, 10.05], [7.89, 9.553, 0.723], [10.545, 9.71, 10.305], [8.867, 7.146, 3.464], [4.561, 1.921, 11.063], [6.849, 0.875, 10.25], [4.973, 6.1, 5.968], [10.899, 1.118, 3.034], [7.052, 2.705, 4.38], [3.044, 7.143, 3.659], [5.69, 4.225, 0.321], [2.225, 0.856, 9.879], [3.684, 4.447, 4.039], [7.37, 6.351, 7.629], [6.961, 7.501, 1.509], [3.236, 4.116, 10.475], [11.116, 5.199, 6.386], [1.096, 3.225, 11.15], [0.535, 10.074, 1.349], [1.648, 7.694, 1.229], [7.203, 8.837, 6.294], [4.428, 2.076, 5.14], [4.53, 6.475, 0.941], [0.27, 6.816, 10.316], [9.926, 7.792, 1.334], [2.352, 8.504, 5.69], [9.817, 7.464, 7.236], [5.493, 4.308, 9.029], [9.002, 3.775, 6.573], [1.828, 10.257, 3.894], [9.579, 1.939, 5.071], [9.716, 4.382, 3.705], [4.653, 10.557, 4.124], [6.918, 9.381, 3.493], [7.659, 0.241, 5.009], [2.357, 6.025, 6.627], [1.087, 4.056, 4.263], [4.779, 8.533, 5.429], [3.479, 8.742, 8.032], [1.034, 10.193, 8.018], [9.536, 9.938, 3.407], [4.623, 10.814, 9.206], [6.386, 6.432, 10.487], [9.127, 10.035, 7.75], [2.429, 9.319, 10.499], [2.437, 1.19, 1.572], [2.83, 6.572, 10.393], [6.854, 9.412, 9.036], [5.569, 0.011, 6.704], [8.043, 0.98, 2.223], [8.325, 5.243, 1.371], [6.106, 5.005, 3.111], [3.691, 9.174, 2.112], [3.249, 3.447, 7.358], [5.127, 8.835, 10.998], [7.677, 1.221, 7.57], [2.984, 0.504, 7.268], [4.509, 6.383, 8.399], [8.503, 7.704, 9.677], [5.015, 2.384, 2.415]], "Ta": [[8.303, 8.236, 7.793], [2.687, 2.155, 11.086], [7.851, 2.374, 6.089], [2.205, 5.413, 3.401], [9.046, 0.623, 3.618], [2.819, 10.359, 8.841], [1.534, 4.395, 7.28], [1.362, 5.159, 11.025], [5.278, 3.331, 3.863], [8.325, 8.689, 2.463], [6.175, 2.793, 10.132], [6.966, 8.302, 10.744], [9.932, 5.766, 2.462], [3.417, 8.129, 0.54], [6.206, 10.077, 5.239], [0.147, 8.351, 0.214], [6.412, 0.077, 8.61], [3.38, 9.047, 4.086], [4.185, 1.832, 6.952], [4.509, 5.576, 10.273], [1.169, 0.123, 2.475], [3.649, 7.424, 6.698], [10.568, 10.768, 8.742], [10.662, 3.683, 5.3], [5.894, 5.296, 7.353], [6.502, 5.601, 1.425]]}}, "run_times": ["melt and quench on the learned potential PET-MAD-S 1.6 (with VASP's single points, to correct its pressure), 6 runs (97 to 99 atoms): 5,496 to 9,521 s each on 4 vCPUs (AMD EPYC, Intel Xeon).", "r²SCAN+rVV10 relaxation in VASP, 6 runs (97 to 99 atoms): 676 to 3,163 s each on 16 vCPUs (AMD EPYC, Intel Xeon).", "r²SCAN response to a field in VASP, 4 runs (97 to 99 atoms): 1,337 to 3,499 s each on 16 vCPUs (AMD EPYC, Intel Xeon).", "r²SCAN+rVV10 force constants in VASP, 4 runs (97 to 99 atoms): 675 to 1,229 s each on 16 vCPUs (AMD EPYC, Intel Xeon).", "r²SCAN+rVV10 elastic constants in VASP, 6 runs (97 to 99 atoms): 897 to 1,403 s each on 16 vCPUs (AMD EPYC, Intel Xeon).", "HSE06 levels in VASP, 4 runs (97 to 99 atoms): 279 to 482 s each on 16 vCPUs (AMD EPYC, Intel Xeon).", "r²SCAN optical spectrum in VASP, 4 runs (97 to 99 atoms): 706 to 987 s each on 16 vCPUs (AMD EPYC)."]}